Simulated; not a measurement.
{"formula": "BaRh2Si2", "space_group": "I4/mmm", "property": "Bader charges", "method": {"name": "r²SCAN, with Bader's analysis of the density", "program": "our DFT code", "known_error": "In our tests on over 100 crystals, our DFT code's and VASP's mean charges of an element differed by 0.01 e in the median, and by about 0.3 e at most, in perchlorates, where our DFT code's match a calculation with all the electrons."}, "notes": ["A Bader charge is not an oxidation state: in a salt it's usually smaller, and in an alloy it also counts how the atoms share the space.", "Our own script averages the atoms' charges, and gives any maximum of the density on a bond between two like atoms of a non-metal or metalloid to those atoms.", "Electrons between the atoms, as in an electride, count as an atom's unless the density has a maximum there."], "caution": "The crystal's structure or ground state is in some doubt; see the notes after the results.", "structure": {"cell": {"a": 4.105, "c": 12.236}, "sites": [["Ba", "2a", 0, 0, 0], ["Rh", "4d", 0, 0.5, 0.25], ["Si", "4e", 0, 0, 0.3443]], "relaxed_in": "r²SCAN", "starting_structure": "a calculated one from the Open Quantum Materials Database"}, "values": {"mean_charges_e": {"Ba": 1.29, "Rh": -1.03, "Si": 0.38}, "mean_basin_volumes_Å3": {"Ba": 26.1, "Rh": 20.6, "Si": 17.9}}, "ground_state": {"method": "r²SCAN", "program": "our DFT code", "energy_above_hull_meV_per_atom": 20, "magnetic_order": "none"}, "notes_on_the_results": {"notes": ["The remaining notes are on the crystal's structure and ground state.", "The crystal lies 20 meV per atom above another structure of this formula, one from the Materials Project in space group P2_1/c."]}, "run_times": {"this_property": ["Our DFT code, r²SCAN single point with Bader charges (5 atoms, 864 k-points): 34 s on 4 vCPUs (Intel Xeon)."]}}